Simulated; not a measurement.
{"formula": "Y2RhAl4Ge2", "space_group": "I4/mmm", "property": "plasma frequency and Fermi velocity", "method": {"name": "r²SCAN", "program": "The DFT code and BoltzTraP2 26.3.1", "known_error": "In our tests on 28 metals, its plasma frequencies missed the measured ones by 13% in the median and were mostly too high, most of all in the magnets Fe and FeSn, at 1.7 and 2.6 times the measured."}, "notes": ["BoltzTraP2 interpolated the bands from 918 irreducible k-points. The sums over the Fermi surface are at 300 K, without spin–orbit coupling. The plasma frequency is Drude's, unscreened. All electrons are taken to have one mean free path λ, which isn't calculated. Correlations that make electrons heavier are left out."], "values": {"plasma_frequency_eV": 3.12, "rms_fermi_velocity_1e5_m_per_s": 5.77, "resistivity_times_mean_free_path_1e-16_ohm_m2": 30.4, "lowest_plasma_frequency_eV": 2.01, "highest_plasma_frequency_eV": 3.54, "resistivity_times_mean_free_path_along_best_axis_1e-16_ohm_m2": 23.5, "resistivity_times_mean_free_path_along_worst_axis_1e-16_ohm_m2": 72.1}, "structure": {"cell": {"a": 4.188, "c": 19.566}, "sites": [["Y", "4e", 0, 0, 0.1848], ["Rh", "2a", 0, 0, 0], ["Al", "8g", 0, 0.5, 0.0683], ["Ge", "4e", 0, 0, 0.3366]], "relaxed_in": "r²SCAN", "starting_structure": "a calculated one, made by putting other elements into a structure from the Materials Project or the Crystallography Open Database and relaxing it with the learned potential PET-OMat"}, "ground_state": {"method": "r²SCAN", "program": "dft", "energy_above_hull_meV_per_atom": 0, "magnetic_order": "none"}, "notes_on_the_results": {"notes": ["The plasma frequency is 3.54 eV in the ab plane and 2.01 along c, with a root mean square of 3.12. On their own k-mesh, these sums have 0.21 states per eV and atom at the Fermi level.", "The resistivity times λ is 23.5 × 10⁻¹⁶ Ω m² in the ab plane and 72.1 along c, with a harmonic mean of 30.4."]}, "run_times": {"this_property": ["r²SCAN single point with band energies (9 atoms, 256 k-points, bands at 60 k-points): 15 s on 4 vCPUs (AMD EPYC).", "r²SCAN single point with band energies, 6 runs (9 atoms, 256 k-points): from 8 s (bands at 157 k-points) to 24 s (bands at 918 k-points) on 16 vCPUs (AMD EPYC), summing to 84 s.", "BoltzTraP2, band interpolation and Boltzmann transport, 4 runs (9 atoms, 4 bands): from 4 s (60 irreducible k-points) to 8 s (918 irreducible k-points) on 4 vCPUs (AMD EPYC), summing to 21 s.", "Together these used 25 vCPU-minutes."]}}